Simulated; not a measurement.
{"film": "amorphous In₂O₃", "defect": "an oxygen vacancy", "method": "Plane-wave PAW DFT in VASP 6.6.1, with the potentials In_d, Ga_d_GW, Zn, O and H, at 450 eV, in a periodic amorphous cell of about 72 metal atoms, made self-consistent at the one k-point (¼, ¼, ¼). Each run begins with a rough one in PBEsol, which in a charged cell gives a BRMIX warning, as it starts from neutral atoms. Every run is a single point at a structure that r²SCAN relaxed in our DFT code, in a cell that a learned potential had quenched. A defect's structure is a minimum from a search about one site. It needn't be the lowest there, nor its charge the stable one. The cell has one defect for about 100 O, and a uniform background cancels any charge. Its O are matched to the perfect film's by the least movement, which also names any vacant site, and a distance from the defect is from the nearest of that site and its H. r²SCAN and LAK are meta-GGAs, and HSE06 is a screened hybrid. A quadrupole coupling, as NMR sees it, is C_Q = eQV_zz/h, where V_zz is the largest principal value in size of the electric field gradient at the nucleus, with the atoms at rest and no spin. η is that tensor's asymmetry, from 0 to 1, and near 1 the sign of C_Q means little. Q is 2.85783 for ²H, −25.58 for ¹⁷O, 772 for ¹¹⁵In, 107 for ⁷¹Ga and 122 for ⁶⁷Zn, in mb (Pyykkö, Mol. Phys. 116, 1328, 2018), the last good to 8%. The cores are frozen, so their polarisation is left out. The atoms described are any H, any hydroxyl's O, the nearest metal to any H on metal and, where electrons are trapped, the nearby metal or pair of metals whose spheres gain most s electrons in r²SCAN. Beside an H, those must also match the metals that hold the electrons in our DFT code. If that leaves no O or no metal, the most changed one is added, which is that within 4 Å whose 1s level the defect moves most, up or down. In, Ga and Zn count as bonded to O within 2.65, 2.35 and 2.5 Å, and to H within 2.45, 2.2 and 2.25, and H to O within 1.3.", "film's_making": "The film is modelled by 7 cubic, periodic and stoichiometric cells of 180 atoms, with no surface and no hydrogen of their own. A learned potential cooled each from a melt, at 30 K/ps from 1,900 to 700 K, at no pressure. Most compositions were cooled more slowly, but those like this one then tend to crystallise. 5 more of this film's cells were dropped for beginning to crystallise. r²SCAN relaxed the cells to zero pressure, though a cube keeps a shear stress of about 1 GPa, and aged them: it put a vacancy (neutral, and +2) or a proton at each O, or a hydride beside each metal atom, relaxed, undid that and relaxed again, and kept any form that was over 0.04 eV lower with no O–O or metal–metal bond. A wider search can still find lower ones. A sputtered or ALD film isn't made so, and its structure may differ.", "known_errors": "Against PySCF's r²SCAN with all electrons in 11 small molecules, the gradients at In, Ga and Zn were on average 10 to 12% too small with the usual potentials, and 2 to 4% with semicore ones, which free the next s and p shells. With either they were about 4% too small at O, and 3% too large at H. In four cells of amorphous InGaZnO₄, semicore potentials raised In's by 10%, Ga's by 9% and Zn's by 4%. No value here is corrected for that. In five defects' cells with the usual potentials, a cutoff of 600 eV or four k-points moved an element's in r²SCAN by under 1% on average. No larger cell was tried, and no second code has repeated a film.", "lab_check": "Against seven measured couplings of Zn, Ga and O in crystalline oxides and hydroxides, r²SCAN's median miss was 20%, which misses our bar of 15%, LAK's 20% and HSE06's 18%. r²SCAN's were 20 to 26% too small at three Ga, 43% at the one Zn, and up to 17% too large at three O. With semicore potentials, which we tried afterwards, its median miss was 18%. We found none at In or H, or in a film.", "series": "Quadrupole couplings: oxygen vacancies in amorphous In₂O₃", "cell": {"name": "cell 3, site 100", "atoms_with_no_defect": "In72 O108", "side_Å": 13.46, "film's_density_g/cm³": 6.77}, "charge": "+2", "metals_about_the_vacant_site_in_the_perfect_film": "In3", "atoms_within_4_Å_of_the_defect_or_described_below,_by_their_numbers_in_this_cell,_xyz_in_Å": "the vacant site: 0.00 0.00 0.00; In 51: -1.26 2.08 -0.03; In 54: -0.02 -1.64 2.05; In 62: 2.26 1.37 -0.83; O 81: 0.63 2.60 -0.91; O 109: 1.74 -2.08 1.02; O 122: -0.47 2.21 1.88; O 97: -1.93 -1.92 1.32; O 89: 2.61 1.01 1.17; O 144: -2.18 1.38 -1.75; O 175: 1.90 -1.63 -2.12; O 106: -3.22 1.16 0.70; O 101: -1.14 -0.66 -3.39; O 178: -0.07 -3.45 -1.65; O 166: -0.22 -0.60 3.78; In 50: 3.42 -0.85 1.52; In 10: 1.90 -3.25 -0.84; O 139: -3.24 -1.85 -1.04; In 20: -3.72 -0.91 0.75; In 40: -1.80 -3.41 -0.63", "nuclei": [{"nucleus": "¹⁷O of atom 122", "is": "the most changed O within 4 Å", "neighbours_(and_how_many_O_each_metal_has)": "In at 2.07 Å (5 O), In at 2.08 Å (6 O), In at 2.10 Å (5 O)", "from_the_defect_Å": 2.94, "in_the_perfect_film": "In at 2.03 Å (6 O), In at 2.06 Å (5 O), In at 2.11 Å (6 O)", "moved_from_there_Å": 0.16, "in_the_perfect_film_in_r²SCAN": {"C_Q_MHz": 5.58, "η": 0.22}, "C_Q_MHz": {"r²SCAN": 5.99, "LAK": 5.62, "HSE06": 6.23}, "η": {"r²SCAN": 0.47, "LAK": 0.5, "HSE06": 0.46}}, {"nucleus": "¹¹⁵In of atom 51", "is": "the most changed metal within 4 Å", "neighbours": "O at 2.07, 2.07, 2.15, 2.15 and 2.29 Å; nearest metal In at 3.24 Å", "from_the_defect_Å": 2.43, "in_the_perfect_film": "O at 2.11, 2.17, 2.17, 2.18, 2.20 and 2.37 Å; nearest metal In at 3.15 Å", "moved_from_there_Å": 0.27, "in_the_perfect_film_in_r²SCAN": {"C_Q_MHz": 120, "η": 0.56}, "C_Q_MHz": {"r²SCAN": -282, "LAK": -280, "HSE06": -301}, "η": {"r²SCAN": 0.76, "LAK": 0.75, "HSE06": 0.75}}], "other_atoms_within_4_Å": {"columns": "the atom (and its neighbours), its distance from the defect in Å, C_Q in MHz in the perfect film in r²SCAN, the same here in r²SCAN, LAK and HSE06, and η here in r²SCAN", "rows": ["In 54 (4 O, was 5 O) 2.62 -211 252 247 267 0.26", "In 62 (4 O) 2.77 -306 409 401 431 0.54", "O 81 (In3) 2.83 4.07 5.45 5.11 5.73 0.18", "O 109 (In4) 2.90 -1.67 3.12 2.88 3.27 0.93", "O 97 (In4) 3.03 -1.94 -3.96 -3.68 -4.17 0.48", "O 89 (In3) 3.03 5.06 4.32 4.02 4.52 0.69", "O 144 (In4) 3.12 3.47 -3.83 -3.51 -4.07 0.62", "O 175 (In3) 3.28 1.87 2.51 2.19 2.76 0.63", "O 106 (In4) 3.49 2.01 -2.14 -2.05 -2.22 0.21", "O 101 (In4) 3.64 -2.97 -2.81 -2.56 -3.02 0.88", "O 178 (In3) 3.83 3.63 3.20 2.85 3.46 0.72", "O 166 (In3) 3.83 5.14 5.45 5.01 5.76 0.32", "In 50 (4 O) 3.84 -207 -236 -235 -250 0.45", "In 10 (6 O) 3.86 -147 -187 -185 -199 0.75", "O 139 (In4) 3.88 2.28 2.27 2.06 2.40 0.12", "In 20 (5 O) 3.90 -205 -299 -297 -316 0.34", "In 40 (5 O) 3.91 201 239 237 255 0.62"]}, "run_times": ["r²SCAN ground state, with core levels and field gradients, in VASP, 2 runs (179 to 180 atoms): 461 to 600 s each on 16 vCPUs (Intel Xeon).", "LAK ground state, with core levels and field gradients, in VASP (179 atoms): 909 s on 16 vCPUs (AMD EPYC).", "HSE06 ground state, with core levels and field gradients, in VASP (179 atoms): 3,361 s on 16 vCPUs (AMD EPYC)."]}